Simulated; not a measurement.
{"formula": "Ti2CS", "space_group": "P6_3/mmc", "property": "electric field gradients and quadrupole couplings", "method": {"name": "r²SCAN", "program": "dft", "known_error": "In our tests on 74 crystals, 83 quadrupole couplings of various elements lay typically 10% from the measured ones, and within 25% four times in five, though small ones can be far off."}, "notes": ["The gradients are for atoms at rest. Vzz is the tensor's principal value of largest size. A coupling is the size of eQVzz/h, for the isotope's tabulated quadrupole moment Q (Stone, IAEA, INDC(NDS)-0833, 2021)."], "caution": "Some of these results are doubtful; see the notes after them.", "values": {"sites": {"Ti": {"Vzz_1e21_V_per_m2": 0.56, "asymmetry": 0.0, "Vzz_axis": "along c", "isotope": "49Ti", "quadrupole_coupling_size_MHz": 3.35, "highest_NQR_line_MHz": 0.718}, "C": {"Vzz_1e21_V_per_m2": 0.38, "asymmetry": 0.0}, "S": {"Vzz_1e21_V_per_m2": 2.28, "asymmetry": 0.0, "isotope": "33S", "quadrupole_coupling_size_MHz": 3.82, "highest_NQR_line_MHz": 1.91}}}, "structure": {"cell": {"a": 3.203, "c": 11.222}, "sites": [["Ti", "4f", "1/3", "2/3", 0.599], ["C", "2a", 0, 0, 0], ["S", "2c", "1/3", "2/3", 0.25]], "relaxed_in": "r²SCAN", "starting_structure": "a measured one from the Crystallography Open Database"}, "ground_state": {"method": "r²SCAN", "program": "dft", "energy_above_hull_meV_per_atom": 0, "magnetic_order": "none"}, "notes_on_the_results": {"notes": ["At C and S, a coarser mesh of k-points may change the gradient by up to a quarter, or by 0.04 × 10²¹ V/m² where it is small."]}, "run_times": {"this_property": ["r²SCAN single point with electric field gradients (8 atoms, 5,000 k-points): 6 s on 16 vCPUs (AMD EPYC).", "r²SCAN single point with electric field gradients (8 atoms, 2,400 k-points): 19 s on 4 vCPUs (Intel Xeon).", "Together these used 2.9 vCPU-minutes."]}}